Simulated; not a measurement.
{"series": "The I2 stacking fault on (0 0 0 1) in wurtzite Zn(1−x)Cd(x)O", "what_changes": "the composition", "about": "These values are gathered from the members' own records, and the series may have further members that aren't given here. A pair of members is compared in the methods that have both. The methods disagree on it if two put it in opposite orders, each by more than any stated margin, and it's otherwise too close to tell if one is within that margin. Signs are counted likewise. A percentage is null where the mean size is within the margin. Agreement between methods doesn't show that they're right.", "quantities": [{"quantity": "the fault's energy, in mJ/m²", "methods_and_checks": ["r²SCAN relaxed a member in the DFT code, with plane waves and PAW, and any other functional is a single point on that structure, scaled to its own volume but for HSE06 and TASK. The changes from the pure host missed their check against six measured alloys, of Cu, Ag, Ni and Ge. All fell, as measured, but five fell too far, and the median error was 91% (19 mJ/m²). In Cu that can take the energy below zero, where the measured ones stay positive. The one semiconductor was GeSi, whose measured change is within its own error. Real alloys needn't be random."], "members": [{"member": "x = 0", "r2SCAN": 67.8, "HSE06": 81.2, "PBEsol": 53.1}, {"member": "x = 0.083", "note": "Its 3 quasirandom cells span 5.0 mJ/m².", "r2SCAN": 70.5, "HSE06": 82.7, "PBEsol": 55.8}, {"member": "x = 0.167", "note": "Its 3 quasirandom cells span 11.1 mJ/m².", "r2SCAN": 69.7, "HSE06": 81.3, "PBEsol": 56.6}], "agreement": {"margin": 3.0, "all methods": {"on_each_member's_sign": {"agree": 3, "disagree": 0}, "on_each_pair's_order": {"agree": 0, "disagree": 0, "too_close_to_tell": 3}}, "HSE06 against r2SCAN": {"on_each_member's_sign": {"agree": 3, "disagree": 0}, "on_each_pair's_order": {"agree": 0, "disagree": 0, "too_close_to_tell": 3}, "mean_difference": 12.4, "mean_absolute_difference_as_percent_of_the_mean_size": 17.9, "mean_absolute_difference_in_changes_between_members_as_percent_of_their_mean_size": null}, "PBEsol against r2SCAN": {"on_each_member's_sign": {"agree": 3, "disagree": 0}, "on_each_pair's_order": {"agree": 0, "disagree": 0, "too_close_to_tell": 3}, "mean_difference": -14.2, "mean_absolute_difference_as_percent_of_the_mean_size": 20.4, "mean_absolute_difference_in_changes_between_members_as_percent_of_their_mean_size": null}}}]}